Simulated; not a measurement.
{"material": "amorphous SiO₂/largely crystalline HfO₂ with an oxide layer of 75% Ga and 25% Y", "family": "dipole layers between amorphous silica and largely crystalline hafnia", "design": {"dopant": "Ga", "codopant": "Y", "share": 25}, "added_cations_1e14_per_cm2": {"Ga": 5.44, "Y": 1.81}, "method": "Learned potentials made this structure. NEP89 quenched the two films, and PET-MAD relaxed them, and then, with every mass set to 25 u, melted the middle of the stack at 5000 K, held it at 3200 K for 4.5 ps, cooled it to 1400 K in 9 ps and then to 100 K, and relaxed it. r²SCAN at 500 eV (PAW, Γ point, dipole correction) then relaxed it for up to 12 steps, towards 0.12 eV/Å. Atoms tagged 0 stayed where the potentials put them, and those tagged 2 moved as one body. The undoped stacks' and crystalline oxides' values were calculated beforehand in the DFT code, with the same PAW files. A threshold shift is the vacuum step of a blank, which is the same stack with a layer of HfO₂, less this stack's.", "check_against_measurements": "This method missed its check: for six elements, differences between mean shifts were 0.32 V off, where 0.25 was allowed and predicting no change gives 0.44. That supports a large change's direction, and not its size. The other quantities are unchecked. No measured shift was compared for Ga. Measured with Y alone, in other stacks: −0.14 V for 0.1 nm of its oxide, and −0.22 V for 0.7 nm (Zheng et al., IEEE Transactions on Electron Devices, 2022).", "limits": "There is no silicon channel, gate metal or fixed charge, and the layer was put at the interface by hand. The potentials have no explicit long-range electrostatics. PET-MAD's energies favour large dipoles more than r²SCAN's do, so it probably exaggerates differences between layers. The slab's free faces can set its gap. The melt's height is fixed by an assumed volume for each oxide, which the added thickness mostly repeats.", "note": "This is one small glass. Its step scatters from glass to glass by 0.6 to 1.2 V, depending on the layer, so only the mean of many is a prediction. A state's shares are as the DFT code divides it among the atoms, and another division would give other shares.", "zero_of_the_shifts": "The blank only adds HfO₂ to HfO₂, which should shift nothing, yet its vacuum step lies 0.26 ± 0.05 V from that of the stack with no layer, for an unknown cause. So the zero of these shifts is unsure by about that much, and those from the blank were mostly more negative than the measured ones. This layer's mean shift is negative from the blank and positive from the stack with no layer, so the calculation doesn't show which way it moves a threshold.", "threshold_shift_of_all_cells_V": {"mean": -0.03, "standard_error": 0.063, "cells": 128, "mean_from_the_stack_with_no_layer": 0.234}, "r2SCAN": {"vacuum_step_hafnia_less_silica_eV": -1.401, "slab_gap_eV": 4.459, "highest_filled_state_shares": {"O": 0.96, "Si": 0.0, "Hf": 0.04, "Ga": 0.0, "Y": 0.0}, "lowest_empty_state_shares": {"O": 0.55, "Si": 0.02, "Hf": 0.21, "Ga": 0.2, "Y": 0.01}, "threshold_shift_V": 0.013, "largest_force_left_eV_per_angstrom": 0.087, "dopants": {"Ga": {"effective_coordination_number": 4.35, "oxygen_bond_angstrom": 1.888, "share_of_its_oxygens_on_Si": 0.35, "share_of_its_oxygens_on_Hf": 0.6}, "Y": {"effective_coordination_number": 5.68, "oxygen_bond_angstrom": 2.249, "share_of_its_oxygens_on_Si": 0.2, "share_of_its_oxygens_on_Hf": 0.7}}, "Si_O_Si_bridges": 45, "oxygens_on_one_Si": 7, "O_O_bonds": 0}, "structure_from_the_learned_potentials": {"cell_angstrom": [10.5, 10.5, 29.0], "elements": "O O O Si O O Si Si O O O O O O Si O O Si Si O O O Si O O Si Si Si Si O O O Si Si O O O O O O O O O Si O Si O O O O O O Si Si Si O Si O Si O Si O O Si O Si Si O O O O O O O Hf O O O Hf O O O Hf O O O O Hf Hf Hf O Hf Hf Hf O Hf Hf O Hf O Hf Hf O O O Hf Hf O O O O O Hf O O O Hf O O O Hf Hf O Hf O Hf Hf O O O O O O O O O Hf O O O O O O O O Ga Ga O O O O Ga O Y Ga O O Ga Ga O Y O O O", "tags": "00101011101100111000011000001111010101111000110011001100011111110000110021212221121112122211212111211121221221111212221222212111111222112222121211111111111111111111", "positions_angstrom": [[1.993, 1.491, 9.009], [4.124, 2.274, 7.612], [2.22, 8.564, 12.421], [9.264, 4.665, 6.088], [8.45, 8.453, 9.834], [5.684, 2.677, 5.58], [4.867, 10.323, 9.699], [4.673, 2.817, 10.77], [8.608, 0.245, 10.828], [8.797, 4.752, 7.642], [8.364, 0.315, 13.573], [0.998, 5.752, 9.9], [2.145, 7.383, 8.072], [10.11, 0.345, 8.764], [6.613, 5.283, 10.653], [10.175, 9.266, 12.426], [3.559, 3.515, 9.82], [0.971, 0.713, 8.001], [4.201, 2.12, 6.006], [4.209, 0.537, 5.644], [8.827, 8.846, 6.097], [3.91, 2.614, 12.182], [8.777, 10.03, 9.345], [0.707, 1.694, 6.718], [6.186, 9.282, 6.077], [2.077, 8.446, 6.839], [9.853, 7.606, 6.407], [4.667, 9.713, 6.465], [3.321, 3.889, 13.058], [4.855, 8.477, 12.832], [7.95, 5.109, 11.554], [6.78, 4.938, 9.079], [0.854, 7.152, 9.036], [8.79, 3.714, 11.48], [7.365, 2.613, 7.711], [5.709, 4.012, 11.124], [4.688, 10.034, 8.053], [3.72, 9.886, 10.779], [0.416, 6.684, 12.256], [0.779, 8.305, 10.194], [3.452, 0.112, 13.443], [10.065, 7.369, 8.033], [2.804, 2.816, 5.433], [7.881, 3.848, 8.629], [5.166, 1.427, 10.077], [7.621, 2.034, 13.943], [1.689, 9.894, 7.444], [1.978, 3.761, 7.71], [10.33, 4.108, 11.665], [6.288, 6.862, 10.738], [3.549, 8.567, 6.164], [7.71, 10.076, 8.1], [3.608, 9.418, 12.38], [0.881, 5.316, 11.493], [2.926, 2.761, 8.579], [8.186, 3.61, 5.414], [1.425, 3.113, 6.325], [6.111, 9.421, 10.152], [8.695, 9.932, 12.262], [8.51, 1.806, 15.402], [7.075, 8.287, 10.746], [8.326, 2.662, 12.596], [6.112, 1.459, 13.828], [0.771, 8.232, 11.832], [9.304, 6.249, 5.671], [7.235, 2.443, 6.089], [7.643, 9.903, 6.49], [7.726, 0.898, 5.798], [8.573, 3.189, 9.941], [2.186, 4.684, 12.226], [0.268, 4.088, 5.754], [0.856, 7.983, 5.856], [8.265, 4.869, 23.533], [6.875, 8.395, 19.178], [1.721, 3.116, 23.157], [6.693, 6.395, 14.399], [8.263, 1.37, 23.529], [0.249, 10.118, 21.772], [9.636, 8.367, 22.058], [4.129, 1.311, 19.799], [4.763, 4.802, 16.168], [0.247, 3.119, 21.77], [5.628, 8.448, 17.51], [9.655, 8.423, 16.164], [9.331, 4.842, 19.955], [2.972, 10.124, 21.574], [4.04, 8.368, 19.988], [1.722, 10.118, 23.159], [1.722, 6.616, 23.153], [6.972, 6.617, 23.161], [2.172, 4.867, 16.23], [2.747, 3.156, 19.494], [4.388, 8.369, 22.056], [2.82, 10.022, 19.455], [3.016, 8.369, 23.525], [7.938, 10.182, 19.397], [8.149, 6.566, 19.418], [9.642, 6.519, 18.013], [6.968, 3.117, 23.158], [4.288, 6.66, 18.056], [8.109, 3.187, 19.466], [0.537, 4.866, 17.519], [0.573, 1.368, 23.585], [6.863, 4.902, 19.699], [3.016, 4.867, 23.524], [9.635, 1.368, 22.058], [0.284, 1.365, 18.382], [5.824, 8.371, 23.586], [5.498, 3.116, 21.768], [4.283, 7.742, 15.763], [9.386, 1.404, 19.937], [9.347, 10.342, 17.908], [5.297, 1.301, 18.06], [2.974, 6.619, 21.57], [6.894, 3.325, 17.637], [5.5, 6.619, 21.771], [4.383, 1.367, 22.058], [0.575, 4.87, 23.583], [9.53, 3.042, 17.909], [8.223, 10.118, 21.574], [6.971, 10.118, 23.158], [9.634, 4.868, 22.058], [8.266, 8.368, 23.531], [5.483, 4.909, 18.246], [0.575, 8.365, 23.584], [2.786, 6.73, 19.494], [0.146, 8.437, 18.056], [1.599, 2.851, 17.644], [3.04, 2.954, 14.396], [1.381, 10.169, 17.9], [6.842, 1.449, 19.512], [8.222, 6.618, 21.575], [0.25, 6.617, 21.764], [5.824, 4.867, 23.582], [6.747, 10.38, 17.53], [1.624, 1.405, 19.828], [4.387, 4.867, 22.054], [5.822, 1.367, 23.584], [2.969, 3.113, 21.57], [3.014, 1.369, 23.533], [4.127, 4.892, 19.932], [8.22, 3.121, 21.574], [9.354, 8.426, 19.787], [5.502, 10.119, 21.765], [1.543, 8.34, 19.649], [3.254, 6.384, 16.411], [8.291, 3.397, 16.323], [7.183, 3.628, 14.707], [6.707, 8.608, 15.715], [4.432, 4.982, 13.42], [1.654, 6.931, 17.514], [4.346, 1.399, 14.283], [4.288, 9.965, 17.961], [8.315, 10.128, 15.842], [5.801, 4.812, 14.585], [9.504, 4.8, 16.042], [4.223, 3.212, 18.09], [5.532, 7.839, 14.359], [3.36, 3.333, 16.255], [7.604, 8.695, 12.239], [8.374, 6.688, 15.891], [4.391, 1.687, 16.153], [6.907, 6.414, 17.567], [1.634, 4.903, 19.294]]}, "structure_after_r2SCAN": {"cell_angstrom": [10.5, 10.5, 29.0], "elements": "O O O Si O O Si Si O O O O O O Si O O Si Si O O O Si O O Si Si Si Si O O O Si Si O O O O O O O O O Si O Si O O O O O O Si Si Si O Si O Si O Si O O Si O Si Si O O O O O O O Hf O O O Hf O O O Hf O O O O Hf Hf Hf O Hf Hf Hf O Hf Hf O Hf O Hf Hf O O O Hf Hf O O O O O Hf O O O Hf O O O Hf Hf O Hf O Hf Hf O O O O O O O O O Hf O O O O O O O O Ga Ga O O O O Ga O Y Ga O O Ga Ga O Y O O O", "tags": "00101011101100111000011000001111010101111000110011001100011111110000110021212221121112122211212111211121221221111212221222212111111222112222121211111111111111111111", "positions_angstrom": [[1.993, 1.491, 9.009], [4.124, 2.274, 7.612], [2.179, 8.664, 12.393], [9.264, 4.665, 6.088], [8.443, 8.475, 9.843], [5.684, 2.677, 5.58], [4.863, 10.359, 9.67], [4.73, 2.842, 10.724], [8.564, 0.296, 10.781], [8.797, 4.752, 7.642], [8.345, 0.433, 13.478], [0.914, 5.748, 9.858], [2.145, 7.383, 8.072], [10.11, 0.345, 8.764], [6.625, 5.323, 10.614], [10.132, 9.311, 12.369], [3.608, 3.535, 9.786], [0.971, 0.713, 8.001], [4.201, 2.12, 6.006], [4.209, 0.537, 5.644], [8.827, 8.846, 6.097], [3.938, 2.674, 12.134], [8.772, 10.045, 9.333], [0.707, 1.694, 6.718], [6.186, 9.282, 6.077], [2.077, 8.446, 6.839], [9.853, 7.606, 6.407], [4.667, 9.713, 6.465], [3.306, 4.007, 12.904], [4.819, 8.628, 12.655], [7.996, 5.198, 11.468], [6.774, 4.945, 9.048], [0.854, 7.152, 9.036], [8.806, 3.786, 11.431], [7.365, 2.613, 7.711], [5.784, 4.01, 11.1], [4.688, 10.034, 8.053], [3.648, 9.995, 10.693], [0.42, 6.74, 12.229], [0.784, 8.325, 10.166], [3.388, 0.237, 13.357], [10.065, 7.369, 8.033], [2.804, 2.816, 5.433], [7.881, 3.848, 8.629], [5.221, 1.448, 10.055], [7.54, 2.191, 13.829], [1.689, 9.894, 7.444], [1.978, 3.761, 7.71], [10.333, 4.151, 11.727], [6.27, 6.891, 10.716], [3.549, 8.567, 6.164], [7.71, 10.076, 8.1], [3.542, 9.548, 12.288], [0.841, 5.372, 11.45], [2.926, 2.761, 8.579], [8.186, 3.61, 5.414], [1.425, 3.113, 6.325], [6.079, 9.437, 10.142], [8.663, 9.999, 12.212], [8.463, 2.035, 15.254], [7.052, 8.319, 10.734], [8.26, 2.73, 12.48], [6.078, 1.509, 13.754], [0.746, 8.291, 11.796], [9.304, 6.249, 5.671], [7.235, 2.443, 6.089], [7.643, 9.903, 6.49], [7.726, 0.898, 5.798], [8.643, 3.234, 9.907], [2.21, 4.773, 12.034], [0.268, 4.088, 5.754], [0.856, 7.983, 5.856], [8.099, 5.182, 23.278], [6.737, 8.692, 18.971], [1.554, 3.43, 22.902], [6.625, 6.589, 14.221], [8.096, 1.683, 23.274], [0.083, 10.431, 21.517], [9.469, 8.68, 21.804], [3.975, 1.615, 19.557], [4.667, 5.069, 15.949], [0.081, 3.432, 21.515], [5.498, 8.723, 17.312], [9.557, 8.694, 15.934], [9.189, 5.149, 19.709], [2.806, 10.438, 21.319], [3.896, 8.666, 19.725], [1.555, 10.431, 22.904], [1.555, 6.929, 22.898], [6.806, 6.93, 22.906], [2.081, 5.163, 15.977], [2.602, 3.461, 19.243], [4.221, 8.682, 21.801], [2.675, 10.321, 19.2], [2.849, 8.683, 23.27], [7.803, 10.486, 19.163], [8.013, 6.862, 19.175], [9.519, 6.803, 17.769], [6.802, 3.43, 22.903], [4.146, 6.947, 17.816], [7.978, 3.497, 19.22], [0.428, 5.174, 17.239], [0.406, 1.682, 23.33], [6.714, 5.198, 19.483], [2.85, 5.18, 23.269], [9.469, 1.681, 21.803], [0.155, 1.665, 18.125], [5.658, 8.684, 23.331], [5.331, 3.43, 21.513], [4.194, 8.014, 15.536], [9.247, 1.706, 19.681], [9.23, 10.617, 17.69], [5.165, 1.572, 17.842], [2.808, 6.932, 21.315], [6.802, 3.661, 17.398], [5.334, 6.932, 21.516], [4.216, 1.68, 21.803], [0.408, 5.183, 23.328], [9.427, 3.363, 17.682], [8.057, 10.431, 21.32], [6.804, 10.431, 22.903], [9.467, 5.181, 21.803], [8.1, 8.681, 23.276], [5.358, 5.209, 18.018], [0.408, 8.678, 23.329], [2.638, 7.024, 19.245], [0.014, 8.734, 17.815], [1.49, 3.145, 17.372], [2.921, 3.143, 14.239], [1.256, 10.468, 17.656], [6.709, 1.765, 19.268], [8.056, 6.931, 21.32], [0.084, 6.93, 21.509], [5.657, 5.181, 23.328], [6.61, 10.648, 17.328], [1.472, 1.718, 19.575], [4.22, 5.18, 21.799], [5.655, 1.68, 23.329], [2.802, 3.426, 21.316], [2.848, 1.682, 23.279], [3.969, 5.199, 19.682], [8.053, 3.434, 21.319], [9.211, 8.72, 19.544], [5.336, 10.432, 21.51], [1.402, 8.63, 19.394], [3.122, 6.69, 16.159], [8.213, 3.663, 16.101], [7.071, 3.786, 14.503], [6.622, 8.836, 15.541], [4.414, 5.111, 13.201], [1.522, 7.226, 17.241], [4.283, 1.57, 14.119], [4.15, 10.255, 17.727], [8.199, 10.37, 15.668], [5.737, 5.016, 14.406], [9.404, 5.072, 15.772], [4.099, 3.506, 17.867], [5.502, 8.055, 14.191], [3.258, 3.61, 16.047], [7.569, 8.76, 12.225], [8.281, 6.961, 15.68], [4.328, 1.963, 15.956], [6.775, 6.715, 17.364], [1.484, 5.203, 19.026]]}, "run_times": ["melt and quench of 2 cells with the learned potential PET-MAD, 64 runs (164 atoms): 2,656 to 9,174 s each on 4 vCPUs (AMD EPYC, Intel Xeon).", "r²SCAN relaxation, 128 runs (164 atoms): 116 to 869 s each on 16 vCPUs (AMD EPYC, Intel Xeon).", "HSE06 single point, 4 runs (164 atoms): 796 to 1,583 s each on 16 vCPUs (Intel Xeon)."]}